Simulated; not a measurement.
{"formula": "Rb3Dy2ErO6", "space_group": "C2/m", "property": "refractive index and optical absorption", "method": {"name": "r²SCAN by independent particles, moved to HSE06's gap, without excitons, local fields, phonons or spin–orbit coupling", "program": "our DFT code", "known_error": "We have no test with 4f electrons held in the core, and in our tests on 54 other crystals with direct gaps over 1.2 eV, it missed the refractive index measured below the gap by 3% on average."}, "notes": ["The 4f electrons of Dy and Er are held in the core, so every transition from or to them is missing, and the real crystal can absorb light below these onsets.", "Coordinates of k are in the reciprocal axes of the conventional cell.", "The remaining notes are on the crystal's structure and ground state.", "Dy and Er are calculated as trivalent, with their 4f electrons held in the core, so those moments and levels are left out. Their PAW files are pslibrary's, regenerated with an added f projector that was set by agreement with VASP.", "The gap in r²SCAN is usually too narrow, but the 4f levels that are left out, above all Pr's and Tb's, can really lie inside a wide gap, and make the real one narrower still."], "structure": {"cell": {"a": 5.999, "b": 10.391, "c": 6.804, "beta": 107.09}, "sites": [["Rb", "2a", 0, 0, 0], ["Rb", "4g", 0, 0.3335, 0], ["Dy", "4h", 0, 0.1667, 0.5], ["Er", "2d", 0, 0.5, 0.5], ["O", "4i", 0.2279, 0, 0.6752], ["O", "8j", 0.2236, 0.3348, 0.6752]], "relaxed_in": "r²SCAN", "starting_structure": "a calculated one from the Alexandria database"}, "values": {"refractive_index_at_long_wavelengths": 1.83, "electronic_permittivity": 3.34, "refractive_index_at_589_nm": 1.86, "refractive_index_at_589_nm_by_polarisation": {"perpendicular to the ab plane": 1.81, "along a": 1.88, "along b": 1.88}, "birefringence_at_long_wavelengths": 0.061, "birefringence_at_589_nm": 0.065, "abbe_number": 42, "onset_of_direct_absorption_at_1_per_μm_eV": 5.27, "onset_above_band_gap_eV": 0.18, "onset_of_direct_absorption_at_10_per_μm_eV": 5.57, "direct_absorption_at_589_nm_per_μm": 0, "efficiency_of_an_ideal_solar_cell_0.5_μm_thick_by_direct_absorption_percent": 0.0}, "ground_state": {"method": "r²SCAN", "program": "our DFT code", "energy_above_hull_meV_per_atom": 2, "magnetic_order_without_4f_moments": "none"}, "notes_on_the_results": {"notes": ["Every transition is moved up by 1.00 eV, which makes the least direct gap 5.19 eV, as in HSE06. The band gap in HSE06 is 5.09 eV, and without phonons nothing is absorbed between the two.", "The transition across r²SCAN's least direct gap, at a point near k = (0.5, 0.41, −0.5), is forbidden or nearly so: its Kane energy 2|p|²/m is under 0.01 eV. The first transition at that point whose mean Kane energy is 1 eV or more lies 2.79 eV higher.", "The polarisations' onsets lie close together: their spread, from where one reaches 1 per μm to where all do, is 0.05 eV.", "Up to 12 eV, the mean ε₂, smoothed by 0.1 eV, has peaks of 2.7 at 7.3 eV, 2.9 at 8.0 eV and 4.7 at 9.7 eV.", "The onsets share the error of HSE06's gap. In our tests on crystals other than halides to which it gave 4 to 6 eV, HSE06 missed 14 measured band gaps by 0.4 eV on average, nearly always too narrow, and 28 edges of absorption by as much, either way."]}, "run_times": {"this_property": ["Our DFT code, HSE06 single point with band energies (12 atoms, 30 k-points, bands at 8 k-points): 2.3 min on 16 vCPUs (Intel Xeon).", "Our DFT code, r²SCAN single point with independent-particle optics (12 atoms, 100 k-points, 105 bands, k·p interpolation between the k-points): 78 s on 4 vCPUs (Intel Xeon).", "Our DFT code, r²SCAN single point with independent-particle optics (12 atoms, 100 k-points, 1 k-point for the optics, 38 empty bands): 21 s on 4 vCPUs (Intel Xeon).", "Together these used 43 vCPU-minutes."]}}